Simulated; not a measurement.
{"formula": "LiNbO2", "space_group": "P6_3/mmc", "property": "phonon-limited carrier mobility", "of": {"carriers": "electrons"}, "method": {"name": "Iterated Boltzmann equation with all phonons and electron–phonon matrix elements in PBEsol at the structure given, dipoles and quadrupoles included, on bands that our own script fitted to HSE06's, with spin–orbit coupling in the bands but not in the permittivities", "program": "ABINIT 10.8.3, and our DFT code for HSE06's bands", "known_error": "It leaves out defects and polarons, and in our tests on oxides of early transition metals, for KTaO₃'s and anatase's electrons, it gave five and eight times the measured mobilities."}, "notes": ["The conductivity mass is the harmonic mean over three axes.", "Values without an axis are means over directions.", "The acoustic phonons' share is that of the resistivity's mean over directions, on the coarser mesh of wavevectors.", "The remaining notes are on the crystal's structure and ground state.", "The gap in r²SCAN is typically 20 to 30% too narrow, by our tests."], "values": {"drift_mobility_300K_cm2_per_V_s": 9.2, "drift_mobility_by_axis_300K_cm2_per_V_s": {"a": 13, "c": 1.8}, "weighted_mobility_300K_cm2_per_V_s": 41, "diffusion_coefficient_300K_cm2_per_s": 0.24, "momentum_relaxation_time_300K_fs": 13, "acoustic_branches_share_of_resistance_to_nearest_5_percent": 0, "conductivity_mass_300K_in_electron_masses": 2.6, "conductivity_mass_by_axis_300K_in_electron_masses": {"a": 1.8, "c": 12}, "density_of_states_mass_of_all_valleys_300K_in_electron_masses": 2.7, "effective_density_of_states_300K_1e19_per_cm3": 11, "modelled_seebeck_coefficient_at_1e18_per_cm3_300K_microvolt_per_K": -580, "modelled_highest_power_factor_300K_microwatt_per_cm_K2": 5.1, "electronic_permittivity": 7.5, "static_permittivity": 14.0, "highest_phonon_energy_meV": 87}, "structure": {"cell": {"a": 2.903, "c": 10.436}, "sites": [["Li", "2a", 0, 0, 0], ["Nb", "2c", "1/3", "2/3", 0.25], ["O", "4f", "1/3", "2/3", 0.6232]], "relaxed_in": "r²SCAN", "starting_structure": "a measured one from the Crystallography Open Database"}, "ground_state": {"method": "r²SCAN", "program": "our DFT code", "energy_above_hull_meV_per_atom": 0, "magnetic_order": "none"}, "notes_on_the_results": {"notes": ["The electrons lie in one valley at Γ. The band's next minimum is 0.45 eV further from the gap, in six valleys near k = (0.33, 0.32, 0) in the cell's reciprocal vectors. The band nearest the gap holds 84% of the electrons, and the next bands hold the rest. The valleys' places and number are PBEsol's.", "The permittivities are PBEsol's, with its gap widened by 0.76 eV, as much as HSE06 widens it between PBEsol's edges. 1/ε∞ − 1/ε₀, together with the polar phonons' energy, sets how strongly those of long wavelength scatter. At shorter wavelengths the scattering keeps more of PBEsol's own screening.", "The Seebeck coefficient and the power factor are from a model with these carriers alone, in which the conductivity is a power of the energy, fitted to the Boltzmann equation's solution. The power factor is the highest within the doping that the model covers, at about 10²⁰ per cm³. The model leaves out scattering by dopants, screening by their carriers, and phonon drag. In our tests on 19 samples of seven crystals, within the doping that it covers, it gave 0.3 to 1.4 times the measured Seebeck coefficients, and typically 0.8 times. It gave 1.2 to 6 times four measured power factors.", "With PBEsol's own bands (conductivity mass 3 mₑ) and electronic permittivity (8.6), the mobility would be about 0.73 times as high. With a third as many wavevectors for the carriers, the mobility is 2% higher. That is for the mean. The coarser mesh gives 13 in the basal plane and 1.9 along c.", "The electrons are so heavy that they may be trapped as polarons and hop. Their mobility would then be far lower than this."]}, "run_times": {"this_property": ["ABINIT, PBEsol search for band valleys with its ground state (8 atoms, bands with spin–orbit coupling): 17 min on 32 vCPUs (AMD EPYC).", "ABINIT, PBEsol DFPT electron–phonon coupling with its ground state and iterative Boltzmann mobilities (8 atoms, 72-point q-mesh, k-meshes up to 52×52×6 near the band edge, bands with spin–orbit coupling): 3.0 h on 60 vCPUs (AMD EPYC)."]}}